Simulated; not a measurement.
{"formula": "Co2AgZn9", "space_group": "P4/mmm", "property": "magnetocrystalline anisotropy and orbital moments", "method": {"name": "r²SCAN with spin–orbit coupling, in the projected form, by second variation, summed by tetrahedra", "program": "dft", "known_error": "On 20 ferromagnetic metals in our tests, given their measured structures and orders, it had the measured easy direction for 16 and the anisotropy constant within a factor of two for 10, but another order can reverse its sign. r²SCAN has no unique form for spins that can tilt. On 60 random magnets with small cells, in the DFT code but with smearing, older PAW data and coarser k-meshes, the spin–orbit part in its multicollinear form, which we trust less, differed from the projected form's by a median of 21%, and had the other sign for 6. In the projected form, second variation came within 10% of self-consistent runs for 56 of the 58 of those that had both."}, "notes": ["The anisotropy is for 0 K, and includes the dipolar energy. We haven't tested the orbital moments against measurements.", "The remaining notes are on the crystal's structure and ground state.", "r²SCAN puts the magnetic metals Cr, Fe and Co too low in energy beside many of their compounds, so one that has been made can seem unstable, most of all where that element is among its competing phases.", "r²SCAN can give a metal moments that are too large, or that the real one lacks, and can choose the wrong order."], "structure": {"cell": {"a": 3.806, "c": 11.073}, "sites": [["Co", "2g", 0, 0, 0.3469], ["Ag", "1a", 0, 0, 0], ["Zn", "1c", 0.5, 0.5, 0], ["Zn", "2e", 0, 0.5, 0.5], ["Zn", "2h", 0.5, 0.5, 0.3385], ["Zn", "4i", 0, 0.5, 0.1828]], "relaxed_in": "r²SCAN", "starting_structure": "a calculated one from the Alexandria database"}, "values": {"anisotropy_constant_MJ_per_m3": 0.26, "anisotropy_energy_meV_per_magnetic_atom": 0.13, "easy_axis": "c", "direction_is_clear_of_the_k_point_error": true, "orbital_moments_μB": {"spins along c": {"Co": 0.081, "Ag": 0.001}, "spins along a": {"Co": 0.077, "Ag": 0.002}}}, "ground_state": {"method": "r²SCAN", "program": "dft", "energy_above_hull_meV_per_atom": 51, "magnetic_order": "antiferromagnetic"}, "notes_on_the_results": {"notes": ["In the calculated order, spins are opposed in all of the Co–Co pairs at 3.39 Å and in all at 3.81 Å. The real crystal's pattern can be another.", "Spin–orbit coupling is added to the collinear state by second variation. In r²SCAN the spin moments within atomic spheres are Co ±1.40 μB.", "The easy axis is c. Spins at right angles to it, along a, cost 0.133 meV per magnetic atom more, so K = 0.265 MJ/m³, to within about 0.018 from the k-points and how they are summed.", "In meV per magnetic atom, the energy along a less that along c is made of +0.126 from spin–orbit coupling in second variation with smearing, +0.006 from removing the smearing and +0.001 from the dipolar fields between the atoms (without a sample's shape). Half the change in each element's spin–orbit energy is Co +0.114, Ag −0.009, Zn +0.020. That splits what two elements cause together equally between them, and would add up to the first part if second order were exact.", "Orbital moments are means over a site's atoms, projected on orthogonalised (Löwdin) atomic orbitals, in second variation, and positive where parallel to the atom's spin.", "The dipolar part is summed over the spin density of the run without spin–orbit coupling. It leaves out each atom's field on itself, taking an atom to be all the points that lie nearest to it.", "In its projected form, r²SCAN sees the spin density only along the direction that is being tested, so a tilt of the spins away from that direction has no exchange field.", "The finest k-mesh has 1,176 points. The directions' energies are summed on it by tetrahedra, which have no smearing but converge more slowly with the k-mesh. The density, the spin and orbital moments and the elements' shares have a Gaussian smearing of 0.1 eV. The PAW data and the cutoff, of 561 eV, are the defaults of the DFT code."]}, "run_times": {"this_property": ["r²SCAN single point (24 atoms, 147 k-points, spin-polarised): 38 s on 8 vCPUs (Intel Xeon).", "NumPy and SciPy, dipolar sum over the spin density: 13 s on 8 vCPUs (Intel Xeon).", "r²SCAN single point with force-theorem magnetic anisotropy, continued from the converged state (24 atoms, 147 k-points, 1,176-point k-mesh for the non-self-consistent bands, spin-polarised): 11 min on 8 vCPUs (Intel Xeon).", "Together these used 91 vCPU-minutes."]}}